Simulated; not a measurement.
{"title": "H₂O breaking the Si–O back bond of (*O)₃SiF, on α-cristobalite SiO₂(101) with 4.9 single silanols per nm² (strained by -2%)", "sort": "cleavage of a back bond", "process": "chemical etching, by neutral molecules or atoms in a vacuum, with no ions, light or solvent", "equation": "(*O)₃SiF + H₂O(g) → (*O)₂SiF(OH) + *OH", "notation": "A star marks an atom that is bound to the rest of the solid, a dot a dangling bond, and (g) one molecule or atom in the gas.", "surface": "α-cristobalite SiO₂(101) with 4.9 single silanols per nm². The slab was compressed by 2% along both directions of its plane, and its held atoms kept their heights. On the reacting Si atom, F took the place of OH.", "molecules": ["H₂O, water"], "series": [{"series": "A molecule breaks one of a surface atom's bonds (the proton's relay: none; the surface: α-cristobalite SiO₂(101) with 4.9 single silanols per nm²; the site: 1; the bond: to *O (a back bond); the atom's end groups: F; the atom's bonds to the solid: 3; the strain, in %: -2)", "what_changes": "the etchant", "here": "H₂O"}, {"series": "A molecule breaks one of a surface atom's bonds (the etchant: H₂O; the proton's relay: none; the surface: α-cristobalite SiO₂(101) with 4.9 single silanols per nm²; the site: 1; the bond: to *O (a back bond); the atom's end groups: F; the atom's bonds to the solid: 3)", "what_changes": "the strain, in %", "here": "-2"}], "method": {"slab": "The slab was cut from the bulk crystal, with two sheets of tetrahedra. Its lowest layers are held at the bulk's places, and their cut bonds are capped with H. Its top was annealed with the learned potential PET-MAD-S 1.6, and r²SCAN+rVV10 then chose among several forms. For this record DFT relaxed all but the 40 held atoms of the slab's 111 (Si₃₂H₁₅O₆₃F), in a periodic cell of 12.60 by 12.60 Å at 99° (1.57 nm²) that is 25 Å high. The cell's sides and the held atoms' places were set beforehand, with our DFT code, another plane-wave PAW code.", "dft": "Plane-wave PAW DFT in VASP 6.6.1, with a cutoff of 500 eV, the Γ point alone, Gaussian smearing of 0.01 eV and a dipole correction. Each gas is one molecule in a box, at the same cutoff. The PAW datasets are VASP's F_GW_new, H_GW, O_GW_new and Si, whose projectors are applied in real space on slabs. Structures were converged on r²SCAN+rVV10's own forces, to 0.03 eV/Å unless a doubt says otherwise, by our optimiser, in which a learned potential only chooses the next point. Each energy is then a single point from a fresh start, with its total moment held at a whole number. Where a closed shell on a slab had orbitals that polarise easily, or a narrow gap, a start with opposed moments was tried too, and a triplet if that won, if the gap was narrow or, in r²SCAN+rVV10, if one atom had filled and empty levels close together. A molecule with a small gap was tried at other total moments. Other methods began from r²SCAN+rVV10's moments, and on a slab kept an open shell's total. The lowest state is given, and that search can miss a lower one. The values in HSE06-D3(BJ), rev-vdW-DF2 and RPBE are such single points on r²SCAN+rVV10's structures, and not those methods' own minima or saddles. RPBE has no dispersion term, so can put a state that dispersion binds, as it does a large adsorbed molecule, far too high. Short launches in RPBE start each run, seed its spins, and print the charges of r²SCAN+rVV10's orbitals, which they then hold still. Their energies and forces, of which VASP can warn, aren't used. HSE06's exact exchange is on VASP's coarser grid (PRECFOCK = Fast), which by an estimate puts about 1% of such cases off by 0.02 to 0.05 eV, or over 10% of a small value.", "search": "Paths were searched with the potential PET-MAD (PET-MAD-S 1.6, learned from r²SCAN without spin), with D3(BJ) added. From 3 choices of reacting atoms it relaxed 174 poses with the bonds half made, tried to climb from 24 of them to saddles, and drove the bonds from 16 other starts, and found 40 paths, repeats included. 7 of the lowest paths were then tried in DFT. The record gives one that runs downhill from the gas if there is one, and otherwise the lowest, preferring those without side reactions. Each saddle has a negative curvature in DFT, and was followed down on both sides. A lower path, or another reaction altogether, may exist. Any barrier between the gas and the path's start wasn't searched for in DFT. Beside those counts, a second search from 34 new starts, with another learned potential, offered DFT two further paths. The path that is given came from it. The lowest product was also sought by a second search, from new starts.", "clusters": "A value “on a cluster” is the slab's in HSE06-D3(BJ), plus the named method's less HSE06-D3(BJ)'s on H7FO4Si2, which is cut from each structure around the reacting atoms, with H on its 5 cut bonds. A gas is its own cluster. Those runs are PySCF's, all-electron and scalar-relativistic (X2C), with density fitting and no counterpoise correction. The functionals are in x2c-TZVPPall with added diffuse functions, and the VV10 and rVV10 terms are evaluated on densities that were converged without them. CCSD(T) is on restricted Hartree–Fock orbitals in x2c-TZVPPall, with a frozen core, and without the empty natural orbitals that MP2 and HSE06 hardly fill. MP2 adds those orbitals and the step to x2c-QZVPPall with diffuse functions, without extrapolating. Whatever the cluster leaves out, such as most of a molecule's binding by dispersion, stays the hybrid's. As a test of the cut, the change from r²SCAN+rVV10 to HSE06-D3(BJ) in the barrier differs by 0.01 eV between cluster and slab, or 1% of that value. In six steps of deposition, ωB97M-V's values on a cluster lay a mean 0.07 eV (6%) from its values on the whole slab in our DFT code, mostly binding more, and 0.19 eV (25%) for one adsorption.", "zero_point_terms": "They are harmonic, from the vibrations of 9 atoms at and around the reacting bonds, with all the others held. DFT's are from central differences of 0.03 Å, which soften the turning of an X–H, so that a free H₂'s or HF's reads up to about 200i cm⁻¹. "}, "known_errors": ["Where 17 saddles from the same search were set against experiments, mostly for small molecules on silicon and metals, r²SCAN+rVV10's energy from the gas was off by 0.38 eV on average (70% of their mean size), and too low in 16. Against seven measured activation energies of eliminations from silanes, halodisilanes and germanes in the gas, r²SCAN+rVV10 with zero-point terms was off by 0.18 eV on average (8%), and missed our mark on the changes between like reactions (0.28 eV off, or about 100% of their mean size). On those molecules ωB97M-V (7%) and CCSD(T) (5%) met our marks. The highest step of one atom's removal didn't predict the measured activation energies of eight whole etches of Si and SiO₂, and missed our mark. Three of those, all by halogens or their atoms, had a stage for which no path to a stable product was found, and the other five were off by 0.8 eV on average (about 80%). These checks, and any counts of repeated searches, are from calculations in our DFT code, another code. The quickest 26 of 28 steps that were searched afresh in both codes had the same sort of outcome, though in one a search found only a part of the path. Their r²SCAN+rVV10 barriers and other energies differed by a mean 0.018 eV (under 2%), and by at most 0.05 eV but for two reaction energies (0.13 and 0.28 eV), whose searches probably found different products. The other 2 weren't compared.", "In a random 44 steps with a whole barrier, a harder search from another seed moved that by a mean 0.04 eV (3%), and lowered no highest saddle by over 0.05 eV, but in two it found only a barrier 0.3 or 0.5 eV (5 or 48%) higher. Of eight with a partial or stray path, it lowered one by 1.05 eV (75% of those barriers' mean). Of 11 with no barrier, it gave a saddle in one. ", "Energies are electronic ones, extrapolated to no smearing, with no zero-point, thermal or entropy terms and no spin–orbit coupling. They hold for this slab and coverage, and the slab's size wasn't varied for this case."], "doubts": ["Some of these results are doubtful; see the notes after them."], "reacting_bonds": {"mechanism_searched": "The reacting Si atom gains OH, and the O atom from which it parts gains H.", "site_and_mechanism": "directly", "bonds_to_form": ["Si81–O112", "O57–H113"], "bonds_to_break": ["O112–H113", "Si81–O57"]}, "outcome": "One saddle was found on the path.", "values": [{"quantity": "barrier", "definition": "The energy of the saddle less that of the adsorbed complex. The path itself starts 0.96 eV above the latter, and no barrier between those two was calculated.", "eV": {"r²SCAN+rVV10": 1.77, "CCSD(T) on a cluster": 2.01, "HSE06-D3(BJ)": 1.86, "rev-vdW-DF2": 1.7, "RPBE": 1.92, "ωB97M-V on a cluster": 1.88}, "agreement": "The slab's 3 methods with dispersion span 0.16 eV, or 9% of r²SCAN+rVV10's value.", "zero_point_term_to_add_eV": {"r²SCAN+rVV10": -0.08}}, {"quantity": "saddle's energy from the gas", "definition": "The energy of the saddle less that of the reactants apart. It's negative where the saddle lies below the gas's level.", "eV": {"r²SCAN+rVV10": 1.06, "CCSD(T) on a cluster": 1.36, "HSE06-D3(BJ)": 1.19, "rev-vdW-DF2": 1.04, "RPBE": 1.56, "ωB97M-V on a cluster": 1.23}, "agreement": "The slab's 3 methods with dispersion agree on the sign, and span 0.15 eV, or 14% of r²SCAN+rVV10's value. RPBE, without dispersion, has the same sign as r²SCAN+rVV10.", "zero_point_term_to_add_eV": {"r²SCAN+rVV10": 0.02}}, {"quantity": "reverse barrier", "definition": "The energy of the saddle less that of the path's end.", "eV": {"r²SCAN+rVV10": 1.14, "CCSD(T) on a cluster": 1.26, "HSE06-D3(BJ)": 1.15, "rev-vdW-DF2": 1.04, "RPBE": 1.17, "ωB97M-V on a cluster": 1.2}, "agreement": "The slab's 3 methods with dispersion span 0.11 eV, or 10% of r²SCAN+rVV10's value.", "zero_point_term_to_add_eV": {"r²SCAN+rVV10": -0.08}}, {"quantity": "adsorption energy", "definition": "The energy of the adsorbed complex less that of the reactants apart. It's negative where the gas binds, before it reacts. Only places near the reacting sites were searched.", "eV": {"r²SCAN+rVV10": -0.71, "CCSD(T) on a cluster": -0.65, "HSE06-D3(BJ)": -0.66, "rev-vdW-DF2": -0.66, "RPBE": -0.35, "ωB97M-V on a cluster": -0.66}, "agreement": "The slab's 3 methods with dispersion agree on the sign, and span 0.05 eV, or 7% of r²SCAN+rVV10's value. RPBE, without dispersion, has the same sign as r²SCAN+rVV10.", "zero_point_term_to_add_eV": {"r²SCAN+rVV10": 0.09}}, {"quantity": "reaction energy", "definition": "The energy of the path's end less that of the reactants apart. It's negative where the step releases energy. The product is the minimum in which this path ends, and may not be the lowest.", "eV": {"r²SCAN+rVV10": -0.08, "CCSD(T) on a cluster": 0.1, "HSE06-D3(BJ)": 0.04, "rev-vdW-DF2": 0.0, "RPBE": 0.39, "ωB97M-V on a cluster": 0.03}, "agreement": "The slab's 3 methods with dispersion disagree on the sign, and span 0.12 eV. RPBE, without dispersion, has the opposite sign to r²SCAN+rVV10. CCSD(T) on a cluster has the opposite sign to r²SCAN+rVV10. ωB97M-V on a cluster has the opposite sign to r²SCAN+rVV10.", "zero_point_term_to_add_eV": {"r²SCAN+rVV10": 0.1}}, {"quantity": "reaction energy to the lowest product found", "definition": "The same equation's energy, to the lowest product of a separate search over sites and conformers, which a learned potential proposed and DFT relaxed. No path to that product was calculated. This case's series take this value. Its route or site: directly. In it O57 is bonded to H113 and Si53; Si81 is bonded to F111, O85, O78 and O112; O112 is bonded to H114 and Si81; H113 is bonded to O57.", "eV": {"r²SCAN+rVV10": -0.28, "HSE06-D3(BJ)": -0.14, "rev-vdW-DF2": -0.22, "RPBE": 0.25}, "agreement": "The slab's 3 methods with dispersion agree on the sign, and span 0.14 eV, or 50% of r²SCAN+rVV10's value. RPBE, without dispersion, has the opposite sign to r²SCAN+rVV10."}], "rate_constants": {"about": "log₁₀ of rates in s⁻¹ over one saddle at one site, by harmonic transition-state theory. Each takes its method's energies, and r²SCAN+rVV10's quantum vibrations of the atoms that the zero-point terms cover, with those under 50 cm⁻¹ raised to that. The spread is that of the methods with dispersion. It isn't the whole error, since tunnelling, other paths, anharmonic motion and the other atoms' entropy are left out. None is given where a barrier is too low for the theory, or from a molecule that the method binds by under 3kT. They haven't been checked against measurements, and aren't rates of growth or etching.", "tables": [{"of": "From the gas over the saddle. It's for a free site and an ideal gas at 1 Torr, and holds while adsorbed molecules mostly desorb again. None is given where they would mostly fill the site.", "rates": [{"celsius": 25, "log10_per_second": {"r²SCAN+rVV10": null, "CCSD(T) on a cluster": -21.0, "HSE06-D3(BJ)": -18.1, "rev-vdW-DF2": -15.5, "RPBE": -24.4, "ωB97M-V on a cluster": -18.7}}, {"celsius": 250, "log10_per_second": {"r²SCAN+rVV10": -8.3, "CCSD(T) on a cluster": -11.2, "HSE06-D3(BJ)": -9.6, "rev-vdW-DF2": -8.1, "RPBE": -13.1, "ωB97M-V on a cluster": -9.9}, "spread_in_decades": 3.1}, {"celsius": 600, "log10_per_second": {"r²SCAN+rVV10": -4.2, "CCSD(T) on a cluster": -5.9, "HSE06-D3(BJ)": -4.9, "rev-vdW-DF2": -4.0, "RPBE": -7.1, "ωB97M-V on a cluster": -5.1}, "spread_in_decades": 1.9}]}, {"of": "From the adsorbed complex over the saddle. The molecule can desorb instead, so this doesn't rank gases by how readily they react.", "rates": [{"celsius": 25, "log10_per_second": {"r²SCAN+rVV10": -16.6, "CCSD(T) on a cluster": -20.7, "HSE06-D3(BJ)": -18.1, "rev-vdW-DF2": -15.4, "RPBE": -19.1, "ωB97M-V on a cluster": -18.5}, "spread_in_decades": 5.3}, {"celsius": 250, "log10_per_second": {"r²SCAN+rVV10": -4.5, "CCSD(T) on a cluster": -6.8, "HSE06-D3(BJ)": -5.3, "rev-vdW-DF2": -3.8, "RPBE": -5.9, "ωB97M-V on a cluster": -5.5}, "spread_in_decades": 3.0}, {"celsius": 600, "log10_per_second": {"r²SCAN+rVV10": 2.0, "CCSD(T) on a cluster": 0.6, "HSE06-D3(BJ)": 1.5, "rev-vdW-DF2": 2.4, "RPBE": 1.1, "ωB97M-V on a cluster": 1.3}, "spread_in_decades": 1.8}]}, {"of": "Backwards from the path's end over the saddle.", "rates": [{"celsius": 25, "log10_per_second": {"r²SCAN+rVV10": -5.5, "CCSD(T) on a cluster": -7.6, "HSE06-D3(BJ)": -5.7, "rev-vdW-DF2": -3.8, "RPBE": -6.1, "ωB97M-V on a cluster": -6.4}, "spread_in_decades": 3.8}, {"celsius": 250, "log10_per_second": {"r²SCAN+rVV10": 2.2, "CCSD(T) on a cluster": 1.0, "HSE06-D3(BJ)": 2.1, "rev-vdW-DF2": 3.2, "RPBE": 1.9, "ωB97M-V on a cluster": 1.7}, "spread_in_decades": 2.2}, {"celsius": 600, "log10_per_second": {"r²SCAN+rVV10": 6.3, "CCSD(T) on a cluster": 5.6, "HSE06-D3(BJ)": 6.2, "rev-vdW-DF2": 6.8, "RPBE": 6.1, "ωB97M-V on a cluster": 5.9}, "spread_in_decades": 1.2}]}]}, "states": {"about": "All of these are r²SCAN+rVV10's, unless a key names another method. An atom's number is its place in the cell, and a bonded neighbour is any atom within about 1.3 times the sum of the covalent radii, which at a saddle can be a mere contact. Energies count from the surface before the step, with any arriving gas far away. An imaginary wavenumber is from DFT's curvature along a direction that the optimiser's model gave, so its size is roughly a lower limit. Stiff vibrations are the harmonic ones above 1300 cm⁻¹, of the atoms around the reacting bonds alone. A slab's gap and edges are those of the whole thin slab at its k-points, surface states and underside included, so they aren't the material's own. Where a molecule has no bound empty level, its LUMO is a state of its box. The dipole is the whole cell's, and is positive where its positive end is on top. Bader's charges are from VASP's smooth valence density, in basins that critic2 found, and in tests lay up to 0.23 e from those of our DFT code (about 6% of Si's, and 10% of H's). ", "in_order": [{"state": "the surface before the step", "is": "a minimum", "lengths_Å": {"Si81–O57": 1.61}, "bonded_neighbours_Å": {"O57": "Si81 1.61, Si53 1.62", "Si81": "F111 1.58, O85 1.61, O78 1.61, O57 1.61"}, "bader_charges_e": {"O57": -1.63, "Si81": 3.26}, "gap_eV": {"r²SCAN+rVV10": 6.76, "HSE06-D3(BJ)": 7.83}, "band_edges_from_the_vacuum_eV": {"r²SCAN+rVV10": {"highest_filled": -8.26, "lowest_empty": -1.5}, "HSE06-D3(BJ)": {"highest_filled": -9.21, "lowest_empty": -1.37}}, "dipole_e_Å": -0.09, "angles_deg": {"Si81–O57–Si53": 137}}, {"state": "the arriving gas", "is": "a molecule of H₂O", "lengths_Å": {"O112–H113": 0.96}, "stiff_vibrations_per_cm": [1629, 3778, 3882], "bonded_neighbours_Å": {"O112": "H113 0.96, H114 0.96", "H113": "O112 0.96"}, "bader_charges_e": {"O112": -1.25, "H113": 0.62}, "homo_lumo_gap_eV": {"r²SCAN+rVV10": 7.19, "HSE06-D3(BJ)": 7.95}}, {"state": "the adsorbed complex", "is": "a minimum off the path, the lowest that was found with the gas whole, which may lie at another site", "energy_eV": -0.71, "lengths_Å": {"O112–H113": 0.97, "O112–H102": 1.68, "H113–O97": 2.05}, "stiff_vibrations_per_cm": [1665, 3629, 3808], "bonded_neighbours_Å": {"O97": "H101 0.97, Si73 1.63", "H102": "O98 1.00", "O112": "H114 0.96, H113 0.97", "H113": "O112 0.97"}, "bader_charges_e": {"O97": -1.49, "H102": 0.68, "O112": -1.29, "H113": 0.66, "sum over the atoms from the gas": 0.03}, "gap_eV": {"r²SCAN+rVV10": 6.63, "HSE06-D3(BJ)": 7.76}, "dipole_e_Å": -0.13}, {"state": "the path's start", "is": "a minimum", "energy_eV": 0.25, "lengths_Å": {"Si81–O112": 1.84, "O57–H113": 2.58, "O112–H113": 1.01, "Si81–O57": 1.72}}, {"state": "the saddle", "is": "a saddle", "energy_eV": 1.06, "lengths_Å": {"Si81–O112": 1.76, "O57–H113": 1.34, "O112–H113": 1.11, "Si81–O57": 2.07}, "angles_deg": {"H113–O112–Si81": 87, "O57–Si81–O112": 71, "O112–H113–O57": 132, "Si81–O57–H113": 69}, "imaginary_wavenumber_per_cm": 702, "stiff_vibrations_per_cm": [1379, 2090, 3500], "bonded_neighbours_Å": {"O57": "Si53 1.62, Si81 2.07", "Si81": "O85 1.61, O78 1.61, O112 1.76, O57 2.07, F111 1.62", "O112": "H114 0.98, H113 1.11, Si81 1.76", "H113": "O112 1.11"}, "bader_charges_e": {"O57": -1.54, "Si81": 3.26, "O112": -1.42, "H113": 0.66, "sum over the atoms from the gas": -0.06}, "gap_eV": {"r²SCAN+rVV10": 6.43, "HSE06-D3(BJ)": 7.38}, "dipole_e_Å": 0.11}, {"state": "the path's end", "is": "a minimum", "energy_eV": -0.08, "lengths_Å": {"Si81–O112": 1.63, "O57–H113": 0.98, "O112–H113": 1.83, "Si81–O57": 3.02}, "stiff_vibrations_per_cm": [3521, 3662], "bonded_neighbours_Å": {"O57": "H113 0.98, Si53 1.61", "Si81": "F111 1.58, O85 1.60, O78 1.60, O112 1.63", "O112": "H114 0.97, Si81 1.63", "H113": "O57 0.98"}, "bader_charges_e": {"O57": -1.49, "Si81": 3.26, "O112": -1.48, "H113": 0.67, "sum over the atoms from the gas": -0.12}, "gap_eV": {"r²SCAN+rVV10": 6.46, "HSE06-D3(BJ)": 7.45}, "dipole_e_Å": 0.16}]}, "structures": {"about": "Positions in Å of the reacting groups and the atoms that hold them, with the vacuum along +z. The minima and saddles are r²SCAN+rVV10's. The slab is periodic in its plane, so two bonded atoms may be printed a cell apart.", "the path's start": "Si53 6.06 9.82 11.27; O57 5.05 10.96 11.75; O78 3.53 12.81 12.46; Si81 4.85 12.04 13.06; O85 6.27 12.84 12.88; F111 4.60 12.70 14.58; O112 4.65 10.52 14.08; H113 4.79 9.53 13.89; H114 4.44 10.70 15.00", "the saddle": "Si53 6.08 9.81 11.28; O57 4.99 10.90 11.77; O78 3.60 13.06 12.41; Si81 4.81 12.37 13.22; O85 6.31 12.87 12.89; F111 4.61 13.11 14.64; O112 4.30 10.84 13.91; H113 4.42 10.41 12.89; H114 3.38 10.84 14.24", "the path's end": "Si53 6.08 9.71 11.23; O57 4.89 10.77 11.50; O78 3.54 13.30 12.41; Si81 4.67 13.01 13.51; O85 6.15 13.16 12.96; F111 4.42 14.05 14.68; O112 4.47 11.50 14.11; H113 4.62 10.76 12.44; H114 3.55 11.26 14.32"}, "notes_on_the_results": {"doubts": ["The path's start lies 0.96 eV above the adsorbed complex. No path up to it was converged, so a higher saddle may lie there."]}, "run_times": ["search for the lowest product with the learned potential PET-MAD and D3(BJ) (114 atoms): 715 s on 16 vCPUs (AMD EPYC).", "search for the step's paths with the learned potential PET-MAD and D3(BJ) (114 atoms): 2,364 s on 16 vCPUs (AMD EPYC).", "starts for a second search with the learned potential PET-MAD and D3(BJ) (114 atoms): 390 s on 8 vCPUs (AMD EPYC).", "searches for saddles and their ends with a learned potential, and not DFT (114 atoms): 179 s on one shared H100.", "single points on a second search's paths with the learned potential PET-MAD and D3(BJ) (114 atoms): 136 s on 4 vCPUs (AMD EPYC).", "first guesses at the step's saddles with the learned potential PET-MAD and D3(BJ) (114 atoms): 254 s on 16 vCPUs (Intel Xeon).", "relaxations with a learned potential, and not DFT (114 atoms): 53 s on one shared H100.", "checks of the proposed structures with the learned potential PET-MAD and D3(BJ) (114 atoms): 41 s on 8 vCPUs (AMD EPYC).", "single points of a molecule or a capped cluster in HSE06-D3(BJ), ωB97M-V, r²SCAN+rVV10, in a triple-zeta basis, in PySCF, 5 runs (3 to 14 atoms): 12 to 173 s each on 8 vCPUs (AMD EPYC).", "CCSD(T) of a molecule or a capped cluster in a triple-zeta basis, with MP2 in a quadruple-zeta one, in PySCF, 2 runs (3 to 11 atoms): 6 to 165 s each on 8 vCPUs (AMD EPYC).", "CCSD(T) of a molecule or a capped cluster in a triple-zeta basis, with MP2 in a quadruple-zeta one, in PySCF, 3 runs (14 atoms): 115 to 303 s each on 16 vCPUs (AMD EPYC)."]}